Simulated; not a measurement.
{"formula": "K3CrBrF6", "space_group": "Pbam", "property": "orbital make-up of the electronic states", "method": {"name": "r²SCAN+U (U = 1 eV on Cr), with Löwdin's projections of the states", "program": "our DFT code", "known_error": "In our tests on eleven compounds of Cr to Ni, VASP's U, which acts on other orbitals than our DFT code's, gave the d states 1 to 9 points more of the valence edge, in one made the lowest empty state another band's, and moved the d states' centre up by up to 0.4 eV and the anion's p down by up to 0.6 in the five where those were compared, while another choice of orbitals often changes a share by 10 to 60% of itself."}, "notes": ["Our DFT code projects the states on free atoms' orbitals, made orthogonal by Löwdin's method, and our own script averages over energy, so counts and shares are approximate.", "A shell's centre is the mean energy of the middle 80% of its filled states, over all its element's atoms, and its marks are the means around their 10% and 90% points. Its count includes its share of the bonds, so a formally empty shell has one too.", "What a shell has below the lowest energy that is counted, as in the 2s bands of N, O and F, is left out, so its count can be short.", "Energies are from the valence-band top, and states are counted down to −12 eV, or −17 for K 3p. A shell may have gaps between its marks, so its centre is a mean and needn't be a level. Weight in a distant band can pull a mark far out, and the centre too.", "The U lowers the filled states of the shell that it acts on and raises the empty ones, so these figures depend on its size.", "The shares of the highest filled and the lowest empty state are means over any states that are degenerate with them. Those within 0.3 eV can differ, since a flatter band nearby can outweigh that state.", "The rest of the states lies in shells that aren't named, such as most elements' outer s, or in no orbital, as between the atoms. Most metals' empty p shells aren't projected on, so their neighbours' counts and shares take in part of that weight.", "These states are calculated without spin–orbit coupling, which would split Br 4p.", "The remaining notes are on the crystal's structure and ground state.", "In our tests on five chlorides and bromides, the gap in r²SCAN with a U was up to 1.5 eV too narrow. We have tested no fluoride, whose gap may be several eV too narrow.", "r²SCAN+U can choose the wrong magnetic order, or give one to a crystal that really has none.", "With a U, an order of the d orbitals can distort a crystal far more than it really does."], "caution": "The crystal's structure or ground state is in some doubt; see the notes after the results.", "values": {"filled_shells": {"K 3p": {"electrons_per_atom": 6.0, "centre_eV": -11.07, "lower_mark_eV": -11.3, "upper_mark_eV": -10.8}, "Cr 3d": {"electrons_per_atom": 3.7, "centre_eV": -3.4, "lower_mark_eV": -5.0, "upper_mark_eV": -0.2}, "Br 4p": {"electrons_per_atom": 5.8, "centre_eV": -0.27, "lower_mark_eV": -0.5, "upper_mark_eV": -0.1}, "F 2p": {"electrons_per_atom": 5.6, "centre_eV": -2.99, "lower_mark_eV": -4.6, "upper_mark_eV": -1.8}}, "shares_within_0.3_eV_of_the_valence_band_top_percent": {"Br 4p": 68, "Cr 3d": 16, "F 2p": 13, "the rest": 3}, "shares_within_0.3_eV_of_the_conduction_band_bottom_percent": {"Cr 3d": 70, "F 2p": 25, "the rest": 5}, "shares_of_the_highest_filled_state_percent": {"Br 4p": 71, "Cr 3d": 14, "F 2p": 13, "the rest": 3}, "shares_of_the_lowest_empty_state_percent": {"Cr 3d": 70, "F 2p": 23, "the rest": 6}, "other_spins_edge_below_the_valence_band_top_eV": 0.05, "other_spins_edge_above_the_conduction_band_bottom_eV": 1.49, "top_and_bottom_have_opposite_spins": false}, "structure": {"cell": {"a": 8.233, "b": 8.282, "c": 6.056}, "sites": [["K", "2a", 0, 0, 0], ["K", "4h", 0.1585, 0.3404, 0.5], ["Cr", "2c", 0, 0.5, 0], ["Br", "2b", 0, 0, 0.5], ["F", "4g", 0.1557, 0.3438, 0], ["F", "8i", 0.1099, 0.6083, 0.2198]], "relaxed_in": "r²SCAN+U (U = 1 eV on Cr)", "starting_structure": "a calculated one from the Open Quantum Materials Database"}, "ground_state": {"method": "r²SCAN+U", "program": "our DFT code", "energy_above_hull_meV_per_atom": 91, "magnetic_order": "ferromagnetic", "kind_of_order_is_decided_in_this_method": false}, "notes_on_the_results": {"notes": ["The highest energy at which K 3p holds most of the states is −10.55 eV, and the next band begins 5.45 eV above that.", "The remaining notes are on the crystal's structure and ground state.", "The crystal's structure is within 0.1 Å of space group P4/mbm.", "The crystal's relaxation began in space group P4/mbm with 22 atoms in the primitive cell, and didn't keep that symmetry.", "The magnetic order is undecided, since the lowest states are too close to rank with confidence.", "The electrons with a U may settle in several states, and this is the lowest that a search found in this cell."]}, "run_times": {"this_property": ["Our DFT code, r²SCAN+U single point with density of states (22 atoms, 36 k-points, 441-point k-mesh for the density of states, spin-polarised): 65 s on 16 vCPUs (Intel Xeon)."]}}